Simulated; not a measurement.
{"formula": "ZrAgAu6", "space_group": "C2/m", "property": "Mössbauer parameters", "of": {"nucleus": "197Au"}, "method": {"name": "r²SCAN", "program": "dft", "known_error": "Those of linear gold(I) were 11 to 38% too small, and those of square-planar gold(III) up to 1.9 mm/s off, most of all where the measured one is near zero."}, "notes": ["Spin–orbit coupling is left out, which can move the gradients at and beside Au. In our tests it moved some heavy elements' by next to nothing, and Bi's in Bi₂Se₃ by over half.", "Where the asymmetry is near 1, the signs and Vzz's axis say little."], "values": {"sites": {"Au1": {"isomer_shift_mm_per_s": null, "quadrupole_splitting_mm_per_s": 0.59, "Vzz_1e21_V_per_m2": 5.54, "asymmetry": 0.12, "Vzz_axis": "at 70° to its shortest bond (to Au)"}, "Au2": {"isomer_shift_mm_per_s": null, "quadrupole_splitting_mm_per_s": -0.62, "Vzz_1e21_V_per_m2": -5.38, "asymmetry": 0.72, "Vzz_axis": "along its bonds to Ag and Au"}, "Au3": {"isomer_shift_mm_per_s": null, "quadrupole_splitting_mm_per_s": 0.58, "Vzz_1e21_V_per_m2": 4.79, "asymmetry": 0.95, "Vzz_axis": "along b"}}}, "structure": {"cell": {"a": 9.182, "b": 4.178, "c": 8.432, "beta": 117.75}, "sites": [["Zr", "2a", 0, 0, 0], ["Ag", "2c", 0, 0, 0.5], ["Au", "4i", 0.2481, 0, 0.3747], ["Au", "4i", 0.2498, 0, 0.8753], ["Au", "4i", 0.4977, 0, 0.751]], "relaxed_in": "r²SCAN", "starting_structure": "a calculated one from the Alexandria database"}, "ground_state": {"method": "r²SCAN", "program": "dft", "energy_above_hull_meV_per_atom": 30, "magnetic_order": "none"}, "notes_on_the_results": {"notes": ["The parameters are for atoms at rest. Velocities are for the γ ray of 77.3 keV. The splitting has the sign of eQVzz, for the ground level's tabulated quadrupole moment Q of +547 mb (Stone, IAEA, INDC(NDS)-0833, 2021). A site's number counts its element's sites in the structure's order.", "At Au1 the isomer shift comes out as +1.01 mm/s.", "At Au2 the isomer shift comes out as +2.34 mm/s.", "At Au3 the isomer shift comes out as +1.31 mm/s.", "By Löwdin's projections in the DFT code, Au1's d orbitals hold 9.74 electrons, and dxy + dx²−y² − (dxz + dyz)/2 − dz² is +0.04, with z along the axis of Vzz; Au2's d orbitals hold 9.65 electrons, and dxy + dx²−y² − (dxz + dyz)/2 − dz² is −0.04, with z along the axis of Vzz; Au3's d orbitals hold 9.70 electrons, and dxy + dx²−y² − (dxz + dyz)/2 − dz² is +0.02, with z along the axis of Vzz. These counts move charge from anions to cations, so they compare only between sites with like neighbours, and to about 0.03 electron. A positive imbalance makes Vzz more positive, but uneven p orbitals, which aren't counted, often outweigh it.", "The isomer shift is against a source in Pt, from the density at the nucleus by a straight line that is fitted to the measured shifts of 12 sites. It misses those by nearly a fifth of their range, so the shift isn't given as a value."]}, "run_times": {"this_property": ["r²SCAN single point with electric field gradients (8 atoms, 2,880 k-points): 31 s on 16 vCPUs (AMD EPYC).", "r²SCAN single point with electric field gradients on a coarser k-mesh as a check (8 atoms, 1,344 k-points): 2.4 min on 4 vCPUs (Intel Xeon).", "r²SCAN single point (8 atoms, 576 k-points): 16 s on 16 vCPUs (AMD EPYC).", "Together these used 22 vCPU-minutes."]}}